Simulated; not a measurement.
{"material": "Fm-3m HfN(100) on Pm-3m HoMg(110)", "family": "joints between two conductors", "design": {"substrate": "HoMg", "film": "HfN", "fit": 1}, "method": "One abrupt interface between two stoichiometric slabs in vacuum, at 0 K, with the film strained to the substrate. Indices are on the axes of each space group's standard setting. Each crystal was relaxed beforehand in r²SCAN+rVV10 in VASP. The learned potential PET-MAD ranked its faces and endings, and with D3 chose the arrangement, and but for magnetic metals and some other magnets set the film's thinning and inner displacements and each slab's far face, which DFT holds as they are. r²SCAN+rVV10 in our DFT code (PAW, 480 eV, dipole correction) relaxed up to 6 Å on each side of the interface, and the same atoms of each slab alone, for up to three pairs of endings. The values are those of the pair with the highest work of separation less the cost of its two cuts, which is the potential's less what the bare slabs gain in DFT.", "check_against_measurements": {"summary": "The works were compared with published values for 30 pairs. The 6 pairs of solid elements, whose values rest on estimated surface energies, were 0.27 J/m² off (root mean square), but the 24 of a metal on a carbide, nitride or boride, mostly measured as liquid drops and then raised by 28% (the median by which the solid metals' calculated surface energies exceed their liquids' measured surface tensions), were 1.3 J/m² too high on average, and their differences hardly beat predicting none (1.15 against 1.26 J/m²). The work functions of 41 faces, nearly all of elements, were 0.31 eV off, and 0.11 eV too low on average. Works between other compounds, and the distance, are unchecked. About a fifth of the library was added after this comparison: most of its magnets, ordered alloys and semimetals, every crystal of over 24 atoms, and those with Pr, Nd or a noble gas.", "properties": {"work of separation": {"bar": "missed, with an error in a change of 1.18 J/m², against a bar of 0.45 and 1.44 for predicting no change", "least_change_taken_as_resolved": "1.45 J/m²"}, "contact potential": {"bar": "missed, with an error in a change of 0.41 eV, against a bar of 0.30 and 0.82 for predicting no change", "least_change_taken_as_resolved": "0.45 eV"}}}, "known_limit": "Where our DFT code holds a lanthanide's 4f shell in the core, it uses pslibrary's PAW files with an added f projector. That projector was set by agreement with VASP, so a repeat in VASP isn't wholly independent.", "warnings": ["The 4f electrons of Ho are held in the core, as for a trivalent atom, by pslibrary's PAW files with an added f projector that was set by agreement with VASP.", "Nothing tests how far the two crystals would react in time, or whether this interface could be grown. Other faces, endings or oxygen contents can give very different values."], "substrate": {"formula": "HoMg", "space_group": "Pm-3m", "lattice_lengths_A": [3.764, 3.764, 3.764], "face": "(110)", "cells_in_the_ending": 1, "outer_planes_before_relaxing": "HoMg, HoMg at 2.7 Å", "on_the_relaxed_bare_face": "each element's outermost atom lies at a depth of 0.0 Å for Mg and 0.3 Å for Ho", "bare_work_function_eV": 3.77}, "film": {"formula": "HfN", "space_group": "Fm-3m", "lattice_lengths_A": [4.514, 4.514, 4.514], "face": "(100)", "cells_in_the_ending": 1, "outer_planes_before_relaxing": "HfN, HfN at 2.3 Å", "on_the_relaxed_bare_face": "each element's outermost atom lies at a depth of 0.0 Å for N and 0.2 Å for Hf", "note": "The lattice lengths are the unstrained crystal's, and the bare levels the strained film's.", "bare_work_function_eV": 2.18}, "fit": "6 cells of HfN(100) on 3 of HoMg(110), with [011] along [1-11], in 60.1 Å² and 102 atoms; the film is strained by +2.1% and −3.7% in the plane and +0.4% along its normal", "values": {"work_of_separation_J_per_m2": 2.37, "shortest_distance_across_A": 2.38, "contact_potential_eV": -1.58}, "standard_errors": {}, "definitions": {"work_of_separation_J_per_m2": "The energy to part the interface into two relaxed slabs, with the film still strained.", "shortest_distance_across_A": "The shortest distance between an atom of the substrate and one of the film.", "contact_potential_eV": "The film's work function less the substrate's, on the bare faces that join."}, "search": ["the learned potential PET-MAD, with D3's dispersion, relaxed 32 placings, and has a work of separation of 2.16 J/m² for this one", "HoMg ends, before relaxing and in one cell of its face, in HoMg, HoMg at 2.7 Å", "HfN ends, before relaxing and in one cell of its face, in HfN, HfN at 2.3 Å", "the potential has no spin, and was given Y in place of Ho"], "other_endings": [], "bonding": "shortest distance across 2.38 Å (N–Mg, the film's atom first); contacts within 1.17 times their covalent radii and 0.7 Å of both atoms' shortest: N–Mg 5.0 per nm² at 2.38–2.44 Å, N–Ho 5.0 per nm² at 2.55–2.56 Å", "structure": {"cell_A": [[3.764, 5.323, 0.0], [-7.527, 5.323, 0.0], [0.0, 0.0, 38.4]], "symbols": "Ho Mg Ho Mg Ho Mg Ho Mg Ho Mg Ho Mg Ho Mg Ho Mg Ho Mg Ho Mg Ho Mg Ho Mg Ho Mg Ho Mg Ho Mg Hf N Hf N Hf N Hf N Hf N Hf N Hf N Hf N Hf N Hf N Hf N Hf N Hf N Hf N Hf N Hf N Hf N Hf N Hf N Hf N Hf N Hf N Hf N Hf N Hf N Hf N Hf N Hf N Hf N Hf N Hf N Hf N Hf N Hf N Hf N Hf N", "substrate_atoms": 30, "positions_from_the_learned_potential_A": [[-3.76, 5.31, 7.01], [-1.88, 7.97, 6.85], [-3.77, 7.98, 9.54], [-1.88, 5.32, 9.62], [-3.76, 5.32, 12.26], [-1.88, 7.98, 12.26], [-3.7, 8.17, 14.92], [-1.89, 5.33, 14.75], [-3.22, 6.09, 17.6], [-1.31, 8.74, 17.86], [-3.76, 10.63, 7.01], [-5.65, 7.97, 6.85], [-0.0, 2.66, 9.54], [-5.65, 5.32, 9.62], [0.0, 0.0, 12.26], [1.88, 2.66, 12.26], [-0.06, 2.5, 14.93], [-5.42, 5.41, 15.02], [0.0, 0.02, 17.57], [1.89, 2.68, 17.83], [-0.0, 5.31, 7.01], [-1.88, 2.65, 6.85], [-0.0, 7.98, 9.54], [1.88, 5.32, 9.62], [-0.0, 5.32, 12.26], [-1.88, 2.66, 12.26], [-0.01, 7.99, 14.99], [1.67, 5.27, 15.02], [-0.52, 4.6, 17.61], [-2.44, 1.96, 17.86], [-5.01, 3.58, 31.34], [-3.44, 8.46, 31.55], [-3.44, 8.46, 29.18], [-5.01, 3.58, 29.2], [-5.01, 3.58, 26.92], [-3.44, 8.46, 26.92], [-3.44, 8.46, 24.67], [-5.01, 3.58, 24.68], [-5.01, 3.57, 22.42], [-3.44, 8.45, 22.37], [-3.46, 8.43, 20.11], [-5.01, 3.55, 20.19], [-2.5, 1.8, 31.34], [-0.93, 6.68, 31.55], [-0.93, 6.68, 29.18], [-2.5, 1.8, 29.2], [-2.5, 1.8, 26.92], [-0.93, 6.68, 26.92], [-0.93, 6.68, 24.67], [-2.5, 1.8, 24.68], [-2.5, 1.81, 22.42], [-0.93, 6.68, 22.38], [-0.93, 6.68, 20.13], [-2.5, 1.82, 20.2], [0.01, 0.03, 31.34], [1.58, 4.91, 31.55], [1.58, 4.91, 29.18], [0.01, 0.03, 29.2], [0.01, 0.03, 26.92], [1.58, 4.91, 26.92], [1.58, 4.91, 24.67], [0.01, 0.03, 24.66], [0.01, 0.03, 22.38], [1.58, 4.91, 22.38], [1.59, 4.92, 20.12], [0.01, 0.02, 20.09], [-3.12, 6.24, 31.34], [-5.32, 5.8, 31.55], [-5.32, 5.8, 29.18], [-3.12, 6.24, 29.2], [-3.13, 6.24, 26.92], [-5.32, 5.8, 26.92], [-5.32, 5.79, 24.67], [-3.13, 6.24, 24.67], [-3.13, 6.23, 22.39], [-5.33, 5.79, 22.37], [-5.33, 5.77, 20.12], [-3.15, 6.23, 20.13], [-0.61, 4.47, 31.34], [-2.81, 4.02, 31.55], [-2.81, 4.02, 29.18], [-0.62, 4.47, 29.2], [-0.62, 4.47, 26.92], [-2.81, 4.02, 26.92], [-2.81, 4.02, 24.67], [-0.62, 4.46, 24.67], [-0.61, 4.46, 22.39], [-2.81, 4.02, 22.38], [-2.81, 4.02, 20.13], [-0.59, 4.46, 20.13], [1.89, 2.69, 31.34], [-0.3, 2.25, 31.55], [-0.3, 2.25, 29.18], [1.89, 2.69, 29.2], [1.89, 2.69, 26.92], [-0.3, 2.25, 26.92], [-0.3, 2.25, 24.67], [1.89, 2.69, 24.69], [1.89, 2.69, 22.43], [-0.3, 2.24, 22.37], [-0.29, 2.26, 20.11], [1.89, 2.69, 20.22]], "relaxed_positions_A": [[-3.76, 5.31, 7.01], [-1.88, 7.97, 6.85], [-3.77, 7.98, 9.54], [-1.88, 5.32, 9.62], [-3.76, 5.32, 12.26], [-1.88, 7.98, 12.26], [-3.7, 8.18, 14.93], [-1.89, 5.33, 14.75], [-3.23, 6.08, 17.55], [-1.33, 8.73, 17.8], [-3.76, 10.63, 7.01], [-5.65, 7.97, 6.85], [-0.0, 2.66, 9.54], [-5.65, 5.32, 9.62], [0.0, 0.0, 12.26], [1.88, 2.66, 12.26], [-0.06, 2.49, 14.93], [-5.44, 5.42, 15.0], [0.01, 0.02, 17.5], [1.89, 2.68, 17.76], [-0.0, 5.31, 7.01], [-1.88, 2.65, 6.85], [-0.0, 7.98, 9.54], [1.88, 5.32, 9.62], [0.0, 5.32, 12.26], [-1.88, 2.66, 12.26], [-0.01, 7.98, 14.94], [1.68, 5.25, 15.0], [-0.51, 4.62, 17.55], [-2.42, 1.96, 17.8], [-5.01, 3.57, 31.32], [-3.44, 8.45, 31.52], [-3.44, 8.45, 29.15], [-5.01, 3.57, 29.17], [-5.01, 3.57, 26.9], [-3.44, 8.45, 26.9], [-3.44, 8.46, 24.63], [-5.01, 3.57, 24.66], [-5.01, 3.57, 22.38], [-3.44, 8.45, 22.33], [-3.46, 8.44, 20.06], [-5.0, 3.54, 20.17], [-2.5, 1.8, 31.32], [-0.93, 6.68, 31.52], [-0.93, 6.68, 29.15], [-2.5, 1.8, 29.17], [-2.5, 1.8, 26.9], [-0.93, 6.68, 26.9], [-0.93, 6.68, 24.63], [-2.5, 1.8, 24.66], [-2.5, 1.8, 22.38], [-0.93, 6.67, 22.33], [-0.93, 6.67, 20.08], [-2.5, 1.83, 20.17], [0.01, 0.02, 31.32], [1.58, 4.9, 31.52], [1.58, 4.9, 29.15], [0.01, 0.02, 29.17], [0.01, 0.02, 26.9], [1.58, 4.9, 26.9], [1.58, 4.91, 24.63], [0.01, 0.02, 24.64], [0.01, 0.02, 22.35], [1.58, 4.9, 22.32], [1.59, 4.92, 20.05], [0.01, 0.02, 20.06], [-3.12, 6.23, 31.32], [-5.32, 5.79, 31.52], [-5.32, 5.79, 29.15], [-3.12, 6.23, 29.17], [-3.13, 6.23, 26.9], [-5.32, 5.79, 26.9], [-5.33, 5.79, 24.63], [-3.13, 6.23, 24.64], [-3.13, 6.23, 22.35], [-5.32, 5.79, 22.32], [-5.33, 5.77, 20.05], [-3.15, 6.23, 20.09], [-0.61, 4.46, 31.32], [-2.81, 4.02, 31.52], [-2.81, 4.02, 29.15], [-0.62, 4.46, 29.17], [-0.62, 4.46, 26.9], [-2.81, 4.02, 26.9], [-2.81, 4.01, 24.63], [-0.62, 4.46, 24.64], [-0.61, 4.46, 22.35], [-2.81, 4.02, 22.33], [-2.81, 4.02, 20.08], [-0.59, 4.46, 20.09], [1.89, 2.69, 31.32], [-0.3, 2.24, 31.52], [-0.3, 2.24, 29.15], [1.89, 2.69, 29.17], [1.89, 2.69, 26.9], [-0.3, 2.24, 26.9], [-0.3, 2.24, 24.63], [1.89, 2.68, 24.66], [1.89, 2.68, 22.38], [-0.3, 2.24, 22.32], [-0.29, 2.26, 20.06], [1.89, 2.68, 20.2]], "largest_force_eV_per_A": 0.014}, "run_times": ["structure search with the learned potential PET-MAD and D3 (102 atoms): 92 s on 16 vCPUs (AMD EPYC).", "r²SCAN+rVV10 relaxation of a slab in our DFT code, 3 runs (30 to 102 atoms): 55 to 629 s each on 16 vCPUs (AMD EPYC, Intel Xeon).", "r²SCAN+rVV10 single point of a slab in our DFT code, 3 runs (30 to 102 atoms): 37 to 438 s each on 16 vCPUs (AMD EPYC, Intel Xeon)."]}